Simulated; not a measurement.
{"formula": "CsRb4H5", "space_group": "Immm", "property": "relaxed structure and formation energy", "method": {"name": "r²SCAN+rVV10", "program": "dft"}, "notes": ["A learned potential took the relaxation's first steps, and DFT finished it. No distortion of lower symmetry was looked for, except any that an order of spins or orbitals brings, so the crystal may be unstable against one.", "The hull is built from a list of measured and predicted phases of these elements, in the same method. Most of those were relaxed by a learned potential and then loosely by DFT, which in a few left the potential's cell as it was.", "The formation energy leaves out zero-point energy, which matters with so much hydrogen.", "A label such as Rb1 counts that element's sites, in the structure's order.", "The formation energy is relative to bcc Cs, bcc Rb and H₂ molecules.", "Our list of phases has no other structure of this formula, so none was compared.", "The gap in r²SCAN+rVV10 is typically 20 to 30% too narrow, by our tests."], "values": {"formation_energy_eV_per_atom": -0.277, "energy_above_hull_meV_per_atom": 6, "cohesive_energy_eV_per_atom": 1.86, "band_gap_eV": 2.93, "gap_is_direct": true, "least_direct_gap_eV": 2.93, "density_g_per_cm3": 2.92, "volume_Å3_per_atom": 27.3, "magnetic_order": "none", "dimensions_of_bonding": 3, "is_polar": false, "nearest_neighbours_Å": {"Rb–H": 2.94, "Cs–H": 3.02}, "neighbours": {"Cs": "6 H (2 at 3.02 and 4 at 3.12 Å) [CsH₆ octahedron, angles 86 to 94°]", "Rb1": "6 H (2 at 2.94, 2 at 2.99 and 2 at 3.02 Å) [RbH₆ octahedron]", "Rb2": "6 H (2 at 2.96, 2 at 3.02 and 2 at 3.03 Å) [RbH₆ octahedron]", "H1": "2 Cs at 3.02 Å and 4 Rb at 3.03 Å", "H2": "4 Rb (2 at 2.94 and 2 at 3.02 Å) and 2 Cs at 3.12 Å", "H3": "6 Rb (2 at 2.96, 2 at 2.99 and 2 at 3.02 Å)"}, "lowest_mixture_of_other_formulas": [{"formula": "RbH", "space_group": "Fm-3m", "share_of_atoms": 0.8, "formation_energy_eV_per_atom": -0.279, "structure_is_from": "the Materials Project"}, {"formula": "CsH", "space_group": "Pm-3m", "share_of_atoms": 0.2, "formation_energy_eV_per_atom": -0.3, "structure_is_from": "the Materials Project"}], "energy_above_that_mixture_meV_per_atom": 6}, "structure": {"cell": {"a": 4.243, "b": 6.037, "c": 21.309}, "sites": [["Cs", "2a", 0, 0, 0], ["Rb", "4i", 0, 0, 0.2026], ["Rb", "4i", 0, 0, 0.3986], ["H", "2d", 0.5, 0, 0.5], ["H", "4j", 0.5, 0, 0.1073], ["H", "4j", 0.5, 0, 0.3017]], "relaxed_in": "r²SCAN+rVV10", "before_relaxation": {"source": "a calculated one from the Alexandria database", "space_group": "Immm", "cell": {"a": 4.28, "b": 6.086, "c": 21.482}, "sites": [["Cs", "2a", 0, 0, 0], ["Rb", "4i", 0, 0, 0.202], ["Rb", "4i", 0, 0, 0.3979], ["H", "2d", 0.5, 0, 0.5], ["H", "4j", 0.5, 0, 0.1067], ["H", "4j", 0.5, 0, 0.3012]]}}, "notes_on_the_results": {"notes": ["The CsH in the mixture lies 7 meV per atom below a measured form, which is in space group Fm-3m (COD 9008622).", "The relaxed crystal is itself among the listed phases, one from Alexandria.", "No moments survive from a start with parallel spins.", "The band gap is direct, at the zone-boundary point k = (0.5, 0.5, 0). The valence bands are as high at the zone-boundary point k = (0, 0.5, 0.5), to within 0.01 eV. Here k is in the reciprocal axes of the conventional cell."], "on_the_method": {"known_error": "On compounds with a large volume per atom in our tests, it missed measured formation enthalpies by 0.06 eV per atom and volumes by 1.7% on average. Its competing phases and elements may have used any of our builds. Put on one zero, their energies agreed within 0.13 meV per atom in nine of ten, but about one magnetic run in fifty ended in another state."}}, "run_times": {"relaxation_and_ground_state": ["The learned potential PET-MAD, first guess at the structure, which DFT may not use (10 atoms): 12 s on 4 vCPUs (Intel Xeon).", "r²SCAN+rVV10 single point (10 atoms, 36 k-points, spin-polarised): 13 s on 4 vCPUs (Intel Xeon).", "r²SCAN+rVV10 relaxation (10 atoms, 36 k-points, 6 steps): 11 s on 4 vCPUs (Intel Xeon).", "r²SCAN+rVV10 relaxation (10 atoms, 200 k-points, 2 steps): 7 s on 16 vCPUs (Intel Xeon).", "r²SCAN+rVV10 single point with band energies (10 atoms, 36 k-points, bands at 61 k-points): 6 s on 16 vCPUs (Intel Xeon).", "r²SCAN+rVV10 single point with band energies (10 atoms, 36 k-points, bands at 30 k-points): 11 s on 4 vCPUs (Intel Xeon).", "Together these used 6.6 vCPU-minutes."]}}